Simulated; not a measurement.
{"series": "Scattering at the faces of Ru (hcp), with one adsorbed Ru in the cell", "what_changes": "the face", "about": "These values are gathered from the members' own records, and the series may have further members that aren't given here. A pair of members is compared in the methods that have both. The methods disagree on it if two put it in opposite orders, each by more than any stated margin, and it's otherwise too close to tell if one is within that margin. Signs are counted likewise. A percentage is null where the mean size is within the margin. Agreement between methods doesn't show that they're right.", "quantities": [{"quantity": "the defect's cross-section, in Å²", "methods_and_checks": ["Plane-wave PAW DFT in the DFT code gave the probabilities with which the face reflects each Bloch state at the Fermi level of a half-infinite crystal into each other one. Boltzmann's equation then gave what that costs a current along the face, with the crystal's own band velocities and one mean free path for all states. Nothing is fitted. Structures were relaxed in r²SCAN (with rVV10 under a sheet), in cells about 1 nm wide, but for steps and ordered layers. A learned potential first relaxed any defects and roughness, and annealed or melted any cover that was laid at random, which may have ordered. All methods share those structures. Faces and their endings were chosen by their geometry, and not by their energies. drift_lost is 0 for a face that keeps every electron's velocity along it, and 1 for a diffuse one, and it passes 1 where electrons are turned back. One minus it is the specularity that gives a thick film the same resistivity under Fuchs' boundary condition on this crystal's own Fermi surface. That isn't the one that the free-electron formula would fit, nor the share that keeps its wavevector. The added resistivity times the thickness is for one such face on a film that is much thicker than the mean free path, and doesn't depend on that path. Both are means over the current's directions in the face, unless one is named. A point defect's cross-section is the rise in drift_lost over the flat bare face's, times the area for each defect. The atoms are frozen. Left out are roughness on scales beyond the cell, any conduction by surface states or by a covering layer itself, collisions while an electron lingers at the face, and a thin film's own quantised bands. This method missed its lab check. The main method differed from 14 measured rises in resistivity of thin single-crystal films, of 6 elemental metals, by a factor of 1.8 on average (all too low), with a guessed roughness or cover and the other face diffuse. In the one magnet it was over fourfold too low. It differed from 12 measured effects of covering or roughening a face by a factor of 2.0 on average, and on differences between one metal's covers did hardly better than predicting none. Nearly all of those measurements are from one laboratory. No compound has a firm check. Earlier calculations of scattering at faces missed too. For adsorbates in eight small cells, a cutoff of 570 eV, a thicker slab and a denser self-consistent mesh each moved drift_lost by at most 1.5%, four times the summed k-points by at most 3% (but one bare face's by 7%), and a deeper and finer relaxation by at most 6%. Cells 1.5 times as wide moved it by at most 3% for four rough faces and by +13% for an oxidised one, and raised four lone adsorbates' cross-sections by 0 to 23%. A smearing of 0.2 eV can itself change a face's reflections. Quantum wave packets, in tight-binding models fitted to DFT, were run on wide unrelaxed films 4 to 10 nm thick, with a lifetime of 15 fs. Their rise over the bulk's resistivity was the following multiple of this model's for the same finite film: 1.07 to 1.4 for rough Cu(111) and Cu(100), 1.4 to 1.6 for rough Rh(111), 1.6 to 2.4 for rough Mo(100), 0.8 to 0.9 for flat Cu(111), 1.2 to 1.3 for flat Rh(111), and 1.6 to 1.9 for flat Mo(100). On flat Cu(100) they gave a rise of 2 to 4%, where this model gives under 0.5%."], "members": [{"member": "Ru(0001)", "note": "It has one in each 101 Å².", "r²SCAN": 48.1, "PBEsol": 48.1, "LAK": 48.7}, {"member": "Ru(10-10), ending in Ru that lies 0.78 Å above the next layer", "note": "It has one in each 92 Å².", "r²SCAN": 19.5, "PBEsol": 20.3, "LAK": 19.1}, {"member": "Ru(11-20)", "note": "It has one in each 80 Å².", "r²SCAN": 14.1, "PBEsol": 14.4, "LAK": 12.9}], "agreement": {"margin": 1.5, "all methods": {"on_each_member's_sign": {"agree": 3, "disagree": 0}, "on_each_pair's_order": {"agree": 3, "disagree": 0}}, "PBEsol against r²SCAN": {"on_each_member's_sign": {"agree": 3, "disagree": 0}, "on_each_pair's_order": {"agree": 3, "disagree": 0}, "mean_difference": 0.367, "mean_absolute_difference_as_percent_of_the_mean_size": 1.3, "mean_absolute_difference_in_changes_between_members_as_percent_of_their_mean_size": 2.4}, "LAK against r²SCAN": {"on_each_member's_sign": {"agree": 3, "disagree": 0}, "on_each_pair's_order": {"agree": 3, "disagree": 0}, "mean_difference": -0.333, "mean_absolute_difference_as_percent_of_the_mean_size": 2.7, "mean_absolute_difference_in_changes_between_members_as_percent_of_their_mean_size": 5.3}}}, {"quantity": "the rise in resistivity times thickness for one defect on each nm², in µΩ cm nm", "methods_and_checks": ["Plane-wave PAW DFT in the DFT code gave the probabilities with which the face reflects each Bloch state at the Fermi level of a half-infinite crystal into each other one. Boltzmann's equation then gave what that costs a current along the face, with the crystal's own band velocities and one mean free path for all states. Nothing is fitted. Structures were relaxed in r²SCAN (with rVV10 under a sheet), in cells about 1 nm wide, but for steps and ordered layers. A learned potential first relaxed any defects and roughness, and annealed or melted any cover that was laid at random, which may have ordered. All methods share those structures. Faces and their endings were chosen by their geometry, and not by their energies. drift_lost is 0 for a face that keeps every electron's velocity along it, and 1 for a diffuse one, and it passes 1 where electrons are turned back. One minus it is the specularity that gives a thick film the same resistivity under Fuchs' boundary condition on this crystal's own Fermi surface. That isn't the one that the free-electron formula would fit, nor the share that keeps its wavevector. The added resistivity times the thickness is for one such face on a film that is much thicker than the mean free path, and doesn't depend on that path. Both are means over the current's directions in the face, unless one is named. A point defect's cross-section is the rise in drift_lost over the flat bare face's, times the area for each defect. The atoms are frozen. Left out are roughness on scales beyond the cell, any conduction by surface states or by a covering layer itself, collisions while an electron lingers at the face, and a thin film's own quantised bands. This method missed its lab check. The main method differed from 14 measured rises in resistivity of thin single-crystal films, of 6 elemental metals, by a factor of 1.8 on average (all too low), with a guessed roughness or cover and the other face diffuse. In the one magnet it was over fourfold too low. It differed from 12 measured effects of covering or roughening a face by a factor of 2.0 on average, and on differences between one metal's covers did hardly better than predicting none. Nearly all of those measurements are from one laboratory. No compound has a firm check. Earlier calculations of scattering at faces missed too. For adsorbates in eight small cells, a cutoff of 570 eV, a thicker slab and a denser self-consistent mesh each moved drift_lost by at most 1.5%, four times the summed k-points by at most 3% (but one bare face's by 7%), and a deeper and finer relaxation by at most 6%. Cells 1.5 times as wide moved it by at most 3% for four rough faces and by +13% for an oxidised one, and raised four lone adsorbates' cross-sections by 0 to 23%. A smearing of 0.2 eV can itself change a face's reflections. Quantum wave packets, in tight-binding models fitted to DFT, were run on wide unrelaxed films 4 to 10 nm thick, with a lifetime of 15 fs. Their rise over the bulk's resistivity was the following multiple of this model's for the same finite film: 1.07 to 1.4 for rough Cu(111) and Cu(100), 1.4 to 1.6 for rough Rh(111), 1.6 to 2.4 for rough Mo(100), 0.8 to 0.9 for flat Cu(111), 1.2 to 1.3 for flat Rh(111), and 1.6 to 1.9 for flat Mo(100). On flat Cu(100) they gave a rise of 2 to 4%, where this model gives under 0.5%."], "members": [{"member": "Ru(0001)", "note": "It has one in each 101 Å².", "r²SCAN": 3.44, "PBEsol": 3.46, "LAK": 3.49}, {"member": "Ru(10-10), ending in Ru that lies 0.78 Å above the next layer", "note": "It has one in each 92 Å².", "r²SCAN": 1.32, "PBEsol": 1.38, "LAK": 1.29}, {"member": "Ru(11-20)", "note": "It has one in each 80 Å².", "r²SCAN": 1.08, "PBEsol": 1.11, "LAK": 0.99}], "agreement": {"margin": 0.2, "all methods": {"on_each_member's_sign": {"agree": 3, "disagree": 0}, "on_each_pair's_order": {"agree": 3, "disagree": 0}}, "PBEsol against r²SCAN": {"on_each_member's_sign": {"agree": 3, "disagree": 0}, "on_each_pair's_order": {"agree": 3, "disagree": 0}, "mean_difference": 0.0367, "mean_absolute_difference_as_percent_of_the_mean_size": 1.9, "mean_absolute_difference_in_changes_between_members_as_percent_of_their_mean_size": 1.7}, "LAK against r²SCAN": {"on_each_member's_sign": {"agree": 3, "disagree": 0}, "on_each_pair's_order": {"agree": 3, "disagree": 0}, "mean_difference": -0.0233, "mean_absolute_difference_as_percent_of_the_mean_size": 2.9, "mean_absolute_difference_in_changes_between_members_as_percent_of_their_mean_size": 5.9}}}]}